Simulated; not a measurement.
{"formula": "La3Cu3Au", "space_group": "Imm2", "property": "relaxed structure and formation energy", "method": {"name": "r²SCAN", "program": "dft", "known_error": "On alloys and other crystals with few anions or none in our tests, it missed measured formation enthalpies by 0.05 eV per atom and volumes by 1.5% on average. Its competing phases and elements may have used any of our builds. Put on one zero, their energies agreed within 0.13 meV per atom in nine of ten, but about one magnetic run in fifty ended in another state."}, "notes": ["A learned potential took the relaxation's first steps, and DFT finished it. No distortion of lower symmetry was looked for, except any that an order of spins or orbitals brings, so the crystal may be unstable against one.", "The values with spin–orbit coupling rest on a further run, with no atom moved and the spins started along c. All the others leave it out.", "The hull is built from a list of measured and predicted phases of these elements, in the same method. Most of those were relaxed by a learned potential and then loosely by DFT, which in a few left the potential's cell as it was.", "In our tests the cohesive energies of 22 transition metals missed by 0.4 eV per atom on average, and a compound carries its elements' errors in proportion.", "The states at the Fermi level are averaged over about 0.1 eV.", "A label such as La1 counts that element's sites, in the structure's order.", "The formation energy is relative to double hcp La, fcc Cu and fcc Au.", "Our list of phases has no other structure of this formula, so none was compared."], "caution": "Some of these results are doubtful; see the notes after them.", "structure": {"cell": {"a": 3.914, "b": 4.326, "c": 19.998}, "sites": [["La", "2a", 0, 0, 0], ["La", "2a", 0, 0, 0.3695], ["La", "2b", 0, 0.5, 0.1804], ["Cu", "2a", 0, 0, 0.551], ["Cu", "2a", 0, 0, 0.8243], ["Cu", "2b", 0, 0.5, 0.6146], ["Au", "2b", 0, 0.5, 0.7461]], "relaxed_in": "r²SCAN", "before_relaxation": {"source": "a calculated one from the Alexandria database", "space_group": "Imm2", "cell": {"a": 3.94, "b": 4.391, "c": 19.845}, "sites": [["La", "2a", 0, 0, 0], ["La", "2a", 0, 0, 0.3677], ["La", "2b", 0, 0.5, 0.1795], ["Cu", "2a", 0, 0, 0.5477], ["Cu", "2a", 0, 0, 0.827], ["Cu", "2b", 0, 0.5, 0.6132], ["Au", "2b", 0, 0.5, 0.7458]]}}, "values": {"formation_energy_eV_per_atom": -0.338, "energy_above_hull_meV_per_atom": 51, "cohesive_energy_eV_per_atom": 4.18, "band_gap_eV": 0.0, "states_at_fermi_level_per_eV_per_atom": 0.75, "unenhanced_sommerfeld_coefficient_mJ_per_K2_per_mol_of_atoms": 1.76, "density_g_per_cm3": 7.89, "volume_Å3_per_atom": 24.19, "magnetic_order": "ferromagnetic", "kind_of_order_is_decided_in_this_method": false, "net_moment_μB_per_formula_unit": 0.56, "formation_energy_with_spin_orbit_eV_per_atom": -0.348, "band_gap_with_spin_orbit_eV": 0.0, "states_at_fermi_level_with_spin_orbit_per_eV_per_atom": 0.74, "dimensions_of_bonding": 3, "is_polar": true, "nearest_neighbours_Å": {"Cu–Cu": 2.51, "Cu–Au": 2.63, "La–Cu": 3.01, "La–Au": 3.15}, "neighbours": {"La1": "7 Cu (2 at 3.01, 4 at 3.09 and 1 at 3.51 Å) and 6 La at 3.91 Å", "La2": "5 Cu (4 at 3.05 and 1 at 3.63 Å), 2 Au at 3.15 Å and 6 La at 3.91 Å", "La3": "4 Au at 3.20 Å, 8 Cu (4 at 3.20, 2 at 3.24 and 2 at 3.48 Å) and 2 La at 3.91 Å", "Cu1": "2 Cu at 2.51 Å (119° apart) and 7 La (4 at 3.09, 2 at 3.24 and 1 at 3.63 Å)", "Cu2": "2 Au at 2.67 Å (108° apart) and 7 La (4 at 3.05, 2 at 3.48 and 1 at 3.51 Å)", "Cu3": "2 Cu at 2.51 Å, 1 Au at 2.63 Å and 6 La (2 at 3.01 and 4 at 3.20 Å)", "Au": "3 Cu (1 at 2.63 and 2 at 2.67 Å) and 6 La (2 at 3.15 and 4 at 3.20 Å)"}, "shortest_distances_of_other_pairs_Å": {"Au–Au": 3.91}, "lowest_mixture_of_other_formulas": [{"formula": "LaCu2", "space_group": "P6/mmm", "share_of_atoms": 0.643, "formation_energy_eV_per_atom": -0.195, "structure_is_from": "the Materials Project"}, {"formula": "La2Au", "space_group": "Pnma", "share_of_atoms": 0.214, "formation_energy_eV_per_atom": -0.632, "structure_is_from": "the Materials Project"}, {"formula": "LaAu", "space_group": "Cmcm", "share_of_atoms": 0.143, "formation_energy_eV_per_atom": -0.9, "structure_is_from": "the Materials Project"}], "energy_above_that_mixture_meV_per_atom": 51}, "notes_on_the_results": {"notes": ["The magnetic order is undecided, since a rougher run with opposed spins, which are slight within the atomic spheres, ended near or below parallel spins and wasn't followed up. DFT often gives a metal weak moments that the real one lacks, so this one's may not be real."]}, "run_times": {"relaxation_and_ground_state": ["The learned potential PET-MAD, first guess at the structure, which DFT may not use (7 atoms): 12 s on 4 vCPUs (AMD EPYC).", "r²SCAN single point, 8 runs: from 13 s (7 atoms, 200 k-points, light settings) to 81 s (14 atoms, 96 k-points, spin-polarised, light settings) on 4 vCPUs (AMD EPYC), summing to 4.5 min.", "r²SCAN single point, 4 runs (spin-polarised): from 27 s (7 atoms, 560 k-points) to 46 s (14 atoms, 100 k-points, light settings) on 16 vCPUs (AMD EPYC), summing to 2.6 min.", "r²SCAN relaxation, 2 runs (7 atoms, 240 k-points, 6 steps): 17 s and 34 s (spin-polarised) on 16 vCPUs (AMD EPYC).", "r²SCAN single point with band energies (7 atoms, 560 k-points, bands at 229 k-points, spin-polarised): 27 s on 16 vCPUs (AMD EPYC).", "r²SCAN single point with density of states (7 atoms, 144 k-points, 1,152-point k-mesh for the density of states, spin-polarised): 29 s on 16 vCPUs (AMD EPYC).", "r²SCAN+SOC single point with density of states (7 atoms, 144 k-points, 1,152-point k-mesh for the density of states): 64 s on 16 vCPUs (AMD EPYC).", "Together these used 1.8 vCPU-hours."]}}